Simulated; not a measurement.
{"formula": "AgCuSe2", "space_group": "C2/m", "property": "orbital make-up of the electronic states", "method": {"name": "r²SCAN, with Löwdin's projections of the states", "program": "our DFT code", "known_error": "In our tests on 61 crystals, our DFT code and VASP agreed within 0.05 eV on a centre and 1 point on a share nine times in ten, but another choice of orbitals often changes a share by 10 to 60% of itself, and typically moves a centre by 0.1 eV, or by 0.3 for an early metal's d and 0.7 for a metal's p."}, "notes": ["Our DFT code projects the states on free atoms' orbitals, made orthogonal by Löwdin's method, and our own script averages over energy, so counts and shares are approximate.", "A shell's centre is the mean energy of the middle 80% of its filled states, over all its element's atoms, and its marks are the means around their 10% and 90% points. Its count includes its share of the bonds, so a formally empty shell has one too.", "Energies are from the Fermi level, and states are counted down to −12 eV, or −17 for Se 4p. A shell may have gaps between its marks, so its centre is a mean and needn't be a level. Weight in a distant band can pull a mark far out, and the centre too.", "Densities of states are of both spins, and are converged to about 5%, except beside narrow peaks and in dips. Those at the Fermi level are averaged over about 0.1 eV, so beside a steep edge they take in its tail.", "The rest of the states lies in shells that aren't named, such as most elements' outer s, or in no orbital, as between the atoms. Most metals' empty p shells aren't projected on, so their neighbours' counts and shares take in part of that weight.", "These states are calculated without spin–orbit coupling, which would split Se 4p."], "structure": {"cell": {"a": 7.75, "b": 3.564, "c": 6.48, "beta": 112.4}, "sites": [["Ag", "2a", 0, 0, 0], ["Cu", "2d", 0, 0.5, 0.5], ["Se", "4i", 0.1676, 0, 0.7278]], "relaxed_in": "r²SCAN", "starting_structure": "a calculated one from the Alexandria database"}, "values": {"filled_shells": {"Ag 4d": {"electrons_per_atom": 9.8, "centre_eV": -3.97, "lower_mark_eV": -5.1, "upper_mark_eV": -2.7}, "Cu 3d": {"electrons_per_atom": 9.5, "centre_eV": -3.17, "lower_mark_eV": -4.6, "upper_mark_eV": -2.1}, "Se 4p": {"electrons_per_atom": 4.6, "centre_eV": -3.28, "lower_mark_eV": -5.6, "upper_mark_eV": -1.0}}, "states_at_the_fermi_level_per_eV_per_atom": 0.24, "mean_states_per_eV_per_atom_in_ranges_from_the_fermi_level": {"−1.5 to 0 eV": 0.5, "−0.3 to 0 eV": 0.21, "0 to 0.3 eV": 0.3, "0 to 1.5 eV": 0.33}, "shares_at_the_fermi_level_percent": {"Se 4p": 71, "Cu 3d": 13, "Ag 4d": 10, "the rest": 7}, "states_at_the_fermi_level_per_eV_per_atom_of_its_element": {"Ag 4d": 0.09, "Cu 3d": 0.12, "Se 4p": 0.33}}, "ground_state": {"method": "r²SCAN", "program": "our DFT code", "energy_above_hull_meV_per_atom": 12, "magnetic_order": "none"}, "notes_on_the_results": {"notes": ["Within 1.5 eV of the Fermi level the density of states, per eV and atom and averaged over about 0.1 eV, is highest (1.00) at −1.45 eV. Within 1.5 eV of the Fermi level it is lowest (0.006) at the upper end of that range."]}, "run_times": {"this_property": ["Our DFT code, r²SCAN single point with density of states (4 atoms, 12×12×12 k-mesh, 22×22×22 k-mesh for the density of states): 37 s on 16 vCPUs (AMD EPYC)."]}}